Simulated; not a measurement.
{"formula": "WO3", "space_group": "P6_3/mcm", "property": "Seebeck coefficient against doping and temperature", "of": {"carriers": "holes"}, "method": {"name": "Boltzmann equation at a constant relaxation time, on r²SCAN's bands with spin–orbit coupling", "program": "The DFT code and BoltzTraP2 26.3.1", "known_error": "In our only tests with gaps over 1 eV in r²SCAN, on three oxides and TiCoSb, whose gaps reach 2.2 eV, it fell short of all 14 measured coefficients, typically by a third."}, "notes": ["BoltzTraP2 interpolated the bands from 109 k-points that symmetry leaves distinct, and misses further points near the edges by about 1 meV.", "Each mass is that of one parabolic band with as many holes and the same conductivity or Seebeck coefficient.", "The values without an axis are for grains of all orientations side by side.", "While one sign of carrier conducts, the coefficient depends on how the relaxation time changes with energy, and not on its length. The second set of values has scattering in proportion to the density of states, which in doped crystals missed measurements by more, nearly always falling short, and sometimes had the wrong sign.", "Doping only moves the Fermi level in the static crystal's bands, which is crude at 10²¹ per cm³. Phonon drag and polarons are left out, and whether the crystal can be so doped or so heated isn't calculated.", "The remaining notes are on the crystal's structure and ground state.", "The gap in r²SCAN is typically 20 to 30% too narrow, by our tests."], "caution": "Some of these results are doubtful; see the notes after them.", "values": {"net_doping_per_cm3": [1e+18, 1e+19, 1e+20, 1e+21], "seebeck_coefficient_microvolt_per_K": {"300 K": [722, 523, 325, 132], "600 K": [782, 584, 385, 187], "900 K": [807, 613, 414, 214]}, "seebeck_coefficient_with_scattering_by_density_of_states_microvolt_per_K": {"300 K": [694, 496, 303, 128], "600 K": [773, 574, 376, 182], "900 K": [744, 605, 407, 208]}, "seebeck_coefficient_by_axis_microvolt_per_K": {"a": {"300 K": [722, 524, 326, 133], "600 K": [782, 583, 385, 186], "900 K": [811, 615, 416, 218]}, "c": {"300 K": [721, 523, 325, 132], "600 K": [782, 584, 386, 188], "900 K": [803, 610, 412, 211]}}, "conductivity_over_relaxation_time_1e18_per_ohm_m_s": {"300 K": [0.014, 0.14, 1.4, 14], "600 K": [0.014, 0.14, 1.4, 14], "900 K": [0.014, 0.13, 1.3, 13]}, "conductivity_over_relaxation_time_by_axis_1e18_per_ohm_m_s": {"a": {"300 K": [0.01, 0.1, 1.0, 11], "600 K": [0.011, 0.11, 1.1, 10], "900 K": [0.01, 0.1, 1.0, 10]}, "c": {"300 K": [0.021, 0.21, 2.1, 21], "600 K": [0.021, 0.21, 2.1, 21], "900 K": [0.02, 0.2, 2.0, 20]}}, "undoped_seebeck_coefficient_microvolt_per_K": {"900 K": -536}, "undoped_seebeck_coefficient_with_scattering_by_density_of_states_microvolt_per_K": {"900 K": -803}, "undoped_seebeck_coefficient_by_axis_microvolt_per_K": {"a": {"900 K": -319}, "c": {"900 K": -647}}, "undoped_conductivity_over_relaxation_time_1e18_per_ohm_m_s": {"900 K": 0.0015}, "undoped_conductivity_over_relaxation_time_by_axis_1e18_per_ohm_m_s": {"a": {"900 K": 0.00075}, "c": {"900 K": 0.0029}}, "undoped_carriers_of_each_sign_per_cm3": {"900 K": 2.1e+16}, "fermi_level_below_the_valence_band_top_eV": {"300 K": [-0.15, -0.09, -0.03, 0.06], "600 K": [-0.35, -0.23, -0.11, 0.03], "900 K": [-0.56, -0.39, -0.21, -0.01]}, "conductivity_mass_in_electron_masses": {"300 K": [2.0, 2.0, 2.0, 2.0], "600 K": [2.0, 2.0, 2.0, 2.0], "900 K": [2.1, 2.1, 2.1, 2.1]}, "seebeck_mass_in_electron_masses": {"300 K": [5.8, 5.8, 5.8, 5.1], "600 K": [4.7, 4.7, 4.6, 4.3], "900 K": [3.9, 3.9, 3.9, 3.6]}, "highest_power_factor_over_relaxation_time_1e10_W_per_m_K2_s": {"300 K": 25, "600 K": 48, "900 K": 61}, "doping_at_that_power_factor_per_cm3": {"300 K": 7e+20, "600 K": 1e+21, "900 K": 1e+21}, "seebeck_coefficient_at_that_power_factor_microvolt_per_K": {"300 K": 164, "600 K": 187, "900 K": 214}, "gap_of_these_bands_eV": 1.48}, "structure": {"cell": {"a": 7.453, "c": 7.498}, "sites": [["W", "6g", 0.464, 0, 0.25], ["O", "6f", 0.5, 0, 0], ["O", "12j", 0.2076, 0.7841, 0.25]], "relaxed_in": "r²SCAN", "starting_structure": "a calculated one from the Materials Project"}, "ground_state": {"method": "r²SCAN", "program": "dft", "energy_above_hull_meV_per_atom": 15, "magnetic_order": "none"}, "notes_on_the_results": {"notes": ["The bands have a gap of 1.48 eV, against a gap of 1.53 eV without spin–orbit coupling.", "Within 0.3 eV of their top, the valence bands have maxima at Γ (one valley, shared by 2 bands) and at Γ (one valley, 0.04 eV lower).", "At 900 K and light doping, the undoped crystal's own electrons and holes shrink the second set's values, which then hang on the gap.", "The undoped values hang on the gap, and the coefficient above all on the assumption that electrons and holes have the same relaxation time. At 900 K they hold only for a perfect crystal, since a real one's defects can outnumber so few carriers. At 900 K the coefficient can be tens of μV/K off, since the sums count no state over 18 kT from the Fermi level. At 300 and 600 K the gap is too wide for the sums to give them.", "The highest power factor is sought among the dopings of 10¹⁷ to 10²¹ per cm³ that give the coefficient the carriers' own sign, and leave the Fermi level within 0.5 eV of the gap. At 600 and 900 K it is still rising at one of those limits.", "The remaining notes are on the crystal's structure and ground state.", "The crystal lies 15 meV per atom above another structure of this formula, a measured one (COD 2106293) in space group P-1."]}, "run_times": {"this_property": ["r²SCAN+SOC single point with band energies, 3 runs (24 atoms, 3×3×3 k-mesh): from 13 s (bands at 15 k-points) to 63 s (bands at 67 k-points) on 16 vCPUs, summing to 1.8 min.", "BoltzTraP2, band interpolation and Boltzmann transport (24 atoms, 16 bands, 109 irreducible k-points): 4 s on 4 vCPUs (AMD EPYC).", "BoltzTraP2, band interpolation and search for valleys (24 atoms, 16 bands, 109 irreducible k-points): 2 s on 4 vCPUs (AMD EPYC).", "Together these used 29 vCPU-minutes."]}}